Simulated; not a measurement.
{"formula": "Ba5Ta2O9Cl2", "space_group": "P6_3/mmc", "property": "phonon spectrum", "method": {"name": "harmonic phonons by finite displacements in r²SCAN", "program": "Our DFT code for the forces and phonopy 4.13 for the interpolation, with our own scripts for the force constants and sums", "known_error": "In our tests of r²SCAN, 11 of 136 crystals with a measured structure had an imaginary mode, and in 7 crystals whose lowest mode was at 20i to 73i cm⁻¹, VASP's lay within 9 cm⁻¹ of it."}, "notes": ["The force constants are from frozen waves at 4 distinct wavevectors, on a superlattice that is at least 11 Å across.", "The LO–TO splitting is from Born charges and ε∞ found by perturbation theory in our DFT code with r²SCAN.", "The zone's boundary is listed only where a wave doubles the cell.", "The dispersion's lines are in the reciprocal axes of the conventional cell, and run from Γ up to the wave that doubles the primitive cell. A point with * is interpolated, which is least sure for the lowest branches, and can make a real mode imaginary. At ζ = 0 the longitudinal modes have their shift for that direction. Only the lowest and the highest modes are listed, and … stands for the rest.", "A negative frequency is an imaginary one.", "The values leave out spin–orbit coupling.", "The remaining notes are on the crystal's structure and ground state.", "In a wide-gap oxide of Ti, V, Nb, Ta, Mo or W, the gap in r²SCAN is typically 0 to 15% below the measured edge of absorption, by our tests."], "caution": "Some of these results are doubtful; see the notes after them.", "structure": {"cell": {"a": 5.966, "c": 24.959}, "sites": [["Ba", "2c", "1/3", "2/3", 0.25], ["Ba", "4f", "1/3", "2/3", 0.0822], ["Ba", "4f", "1/3", "2/3", 0.6725], ["Ta", "4e", 0, 0, 0.1898], ["O", "6h", 0.852, 0.704, 0.25], ["O", "12k", 0.1628, 0.3256, 0.1557], ["Cl", "4f", "1/3", "2/3", 0.5473]], "relaxed_in": "r²SCAN", "starting_structure": "a measured one from the Crystallography Open Database"}, "values": {"has_imaginary_modes": true, "most_imaginary_frequency_cm-1": -80, "most_imaginary_at": "Γ", "highest_frequency_cm-1": 833, "optical_frequencies_at_gamma_cm-1": [-80, -80, 13, 13, 41, 44, 44, 50, 50, 50, 50, 59, 59, 60, 60, 68, 68, 73, 73, 75, 75, 79, 79, 82, 82, 82, 82, 91, 93, 95, 95, 96, 96, 96, 102, 103, 103, 103, 103, 104, 108, 108, 108, 108, 114, 126, 127, 143, 161, 165, 165, 165, 165, 173, 176, 176, 176, 176, 183, 184, 193, 193, 205, 218, 224, 290, 290, 290, 290, 296, 296, 296, 296, 304, 304, 304, 304, 345, 371, 382, 382, 436, 436, 436, 436, 447, 447, 447, 447, 556, 563, 563, 606, 644, 644, 644, 644, 644, 644, 644, 644, 803, 822, 832, 833], "frequencies_at_zone_boundary_cm-1": {"A": [-80, -80, 9, 9, 9, 9, 27, 27, 47, 47, 47, 47, 50, 50, 59, 59, 59, 59, 70, 70, 70, 70, 78, 78, 78, 78, 82, 82, 82, 82, 93, 93, 96, 96, 96, 96, 99, 99, 103, 103, 103, 103, 108, 108, 108, 108, 112, 112, 123, 123, 155, 155, 165, 165, 165, 165, 176, 176, 176, 176, 184, 184, 193, 193, 209, 209, 222, 222, 290, 290, 290, 290, 296, 296, 296, 296, 304, 304, 304, 304, 371, 371, 382, 382, 436, 436, 436, 436, 447, 447, 447, 447, 563, 563, 606, 606, 644, 644, 644, 644, 644, 644, 644, 644, 822, 822, 832, 832], "M": [42, 43, 43, 47, 51, 51, 55, 56, 62, 63, 64, 65, 68, 69, 69, 72, 73, 75, 77, 78, 78, 79, 82, 82, 83, 83, 83, 87, 87, 89, 89, 96, 99, 103, 103, 103, 105, 112, 115, 115, 118, 120, 120, 127, 135, 137, 138, 140, 148, 148, 148, 153, 173, 174, 176, 179, 179, 179, 188, 188, 199, 199, 205, 205, 226, 230, 232, 232, 270, 270, 270, 270, 302, 304, 305, 305, 316, 316, 322, 322, 333, 333, 420, 420, 425, 425, 445, 445, 450, 450, 479, 479, 482, 483, 530, 530, 645, 645, 646, 646, 722, 728, 736, 742, 783, 784, 808, 809], "L": [43, 43, 44, 44, 51, 51, 56, 56, 63, 63, 65, 65, 68, 68, 70, 70, 72, 72, 78, 78, 80, 80, 80, 80, 83, 83, 86, 86, 88, 88, 92, 92, 103, 103, 104, 104, 105, 105, 116, 116, 120, 120, 124, 124, 137, 137, 138, 138, 148, 148, 151, 151, 174, 174, 178, 178, 179, 179, 188, 188, 199, 199, 205, 205, 228, 228, 232, 232, 270, 270, 270, 270, 303, 303, 305, 305, 316, 316, 322, 322, 333, 333, 420, 420, 425, 425, 445, 445, 450, 450, 479, 479, 483, 483, 530, 530, 645, 645, 646, 646, 725, 725, 740, 740, 784, 784, 809, 809]}, "dispersion_cm-1": {"(ζ, 0, 0)": {"ζ = 0": [-80, -80, 0, 0, 0, 13, 13, 41, 44, 44, 50, 50, 50, 50, 59, 60, 60, 63, 68, 68, 73, 73, 75, 75, 79, 79, 82, 82, 82, "…", 729, 803, 822, 832, 833], "ζ = 1/4*": [-23, -22, 24, 33, 44, 47, 49, 51, 56, 57, 59, 61, 62, 66, 66, "…", 736, 794, 798, 820, 820], "ζ = 1/2": [42, 43, 43, 47, 51, 51, 55, 56, 62, 63, 64, 65, 68, 69, 69, "…", 742, 783, 784, 808, 809]}, "(ζ, ζ, 0)": {"ζ = 0": [-80, -80, 0, 0, 0, 13, 13, 41, 44, 44, 50, 50, 50, 50, 59, 60, 60, 63, 68, 68, 73, 73, 75, 75, 79, 79, 82, 82, 82, "…", 729, 803, 822, 832, 833], "ζ = 1/3*": [50, 51, 56, 58, 58, 59, 59, 61, 61, 62, 63, 67, 67, 67, 71, 71, 73, 77, 78, 78, 79, "…", 731, 731, 745, 745, 778, 778, 803, 803], "ζ = 1/2": [42, 43, 43, 47, 51, 51, 55, 56, 62, 63, 64, 65, 68, 69, 69, "…", 742, 783, 784, 808, 809]}, "(0, 0, ζ)": {"ζ = 0": [-80, -80, 0, 0, 0, 13, 13, 41, 44, 44, 50, 50, 50, 50, 59, 59, 60, 60, 68, 68, 73, 73, 75, 75, 79, 79, 82, 82, 82, 82, 93, "…", 644, 644, 644, 644, 822, 823, 832, 833], "ζ = 1/4*": [-80, -80, 5, 5, 12, 12, 14, 37, 45, 45, 49, 49, 50, 50, 59, 59, 60, 60, 68, 68, 72, 72, 76, 76, 78, 78, 82, 82, 82, 82, "…", 644, 644, 644, 644, 822, 823, 832, 833], "ζ = 1/2": [-80, -80, 9, 9, 9, 9, 27, 27, 47, 47, 47, 47, 50, 50, 59, 59, 59, 59, 70, 70, 70, 70, 78, 78, 78, 78, 82, 82, 82, 82, 93, 93, 96, 96, 96, 96, 99, 99, 103, 103, 103, 103, 108, 108, 108, 108, 112, 112, "…", 606, 606, 644, 644, 644, 644, 644, 644, 644, 644, 823, 823, 832, 832]}}, "density_of_states": {"bin_width_cm-1": 50, "percent_of_modes": [4, 28, 14, 12, 4, 5, 7, 1, 5, 5, 2, 0, 4, 1, 3, 2, 2], "percent_imaginary": 0.5}, "mean_frequency_cm-1": null, "zero_point_energy_meV_per_atom": null, "vibrational_entropy_J_per_K_mol_atoms": null, "isochoric_heat_capacity_J_per_K_mol_atoms": null}, "ground_state": {"method": "r²SCAN", "program": "our DFT code", "energy_above_hull_meV_per_atom": 0, "magnetic_order": "none"}, "notes_on_the_results": {"notes": ["There are imaginary modes at 2 of the 4 wavevectors that were calculated. The lowest calculated mode is 80i cm⁻¹ at Γ. It has 100% of its kinetic energy on O, and moves the atoms mostly perpendicular to c. O moves furthest. So the crystal would distort at 0 K, unless zero-point motion prevents it. Heat can make such a structure stable, which harmonic phonons can't show.", "The optical frequencies at Γ are without the shift of the longitudinal modes, which takes none above the highest.", "The sums over the modes don't count as values, since they need every mode to be real. With every imaginary mode, which is 0.5% of all, taken as a real one of the same size, the sums over the zone give a mean frequency of 251 cm⁻¹, a zero-point energy of 46.7 meV per atom, and at 298 K an entropy of 31.1 and a heat capacity of 21.2 J/(K·mol of atoms). The lowest gap in the spectrum runs from 244 to 270 cm⁻¹."]}, "run_times": {"this_property": ["Our DFT code, r²SCAN single point (36 atoms, 32 k-points): 45 s on 4 vCPUs (AMD EPYC).", "Our DFT code, r²SCAN single point, 58 runs: from 22 s (36 atoms, 32 k-points) to 61 s (72 atoms, 16 k-points) on 16 vCPUs (AMD EPYC), summing to 40 min.", "Our DFT code, r²SCAN DFPT permittivity and Born charges with their ground state (36 atoms, 16 k-points, further k-points of its own for the field's response): 39 s on 16 vCPUs (AMD EPYC).", "phonopy, phonon spectrum and thermal properties from given force constants (36 atoms): 6 s on 4 vCPUs (AMD EPYC).", "phonopy, phonon density of states from given force constants (36 atoms): 3 s on 4 vCPUs (AMD EPYC).", "phonopy, phonon dispersion from given force constants (36 atoms): 3 s on 4 vCPUs (AMD EPYC).", "Together these used 11 vCPU-hours."]}}